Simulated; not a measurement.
{"formula": "FeIn2AlO6", "space_group": "R3", "property": "orbital make-up of the electronic states", "method": {"name": "r²SCAN+U (U = 2.5 eV on Fe), with Löwdin's projections of the states", "program": "our DFT code", "known_error": "In our tests on eleven compounds of Cr to Ni, VASP's U, which acts on other orbitals than our DFT code's, gave the d states 1 to 9 points more of the valence edge, in one made the lowest empty state another band's, and moved the d states' centre up by up to 0.4 eV and the anion's p down by up to 0.6 in the five where those were compared, while another choice of orbitals often changes a share by 10 to 60% of itself."}, "notes": ["Our DFT code projects the states on free atoms' orbitals, made orthogonal by Löwdin's method, and our own script averages over energy, so counts and shares are approximate.", "A shell's centre is the mean energy of the middle 80% of its filled states, over all its element's atoms, and its marks are the means around their 10% and 90% points. Its count includes its share of the bonds, so a formally empty shell has one too.", "What a shell has below the lowest energy that is counted, as in the 2s bands of N, O and F, is left out, so its count can be short.", "Energies are from the valence-band top, and states are counted down to −12 eV, or −17 for In 5s. A shell may have gaps between its marks, so its centre is a mean and needn't be a level. Weight in a distant band can pull a mark far out, and the centre too.", "The U lowers the filled states of the shell that it acts on and raises the empty ones, so these figures depend on its size.", "The shares of the highest filled and the lowest empty state are means over any states that are degenerate with them. Those within 0.3 eV can differ, since a flatter band nearby can outweigh that state.", "The rest of the states lies in shells that aren't named, such as most elements' outer s, or in no orbital, as between the atoms. Most metals' empty p shells aren't projected on, so their neighbours' counts and shares take in part of that weight.", "These states are calculated without spin–orbit coupling, which would split In 5p.", "The remaining notes are on the crystal's structure and ground state.", "In our tests on oxides, the gap in r²SCAN with a U missed measured ones by 0.5 eV on average, and was about as often too wide as too narrow.", "r²SCAN+U can choose the wrong magnetic order, or give one to a crystal that really has none."], "values": {"filled_shells": {"Fe 3d": {"electrons_per_atom": 5.6, "centre_eV": -5.59, "lower_mark_eV": -6.7, "upper_mark_eV": -1.7}, "In 5s": {"electrons_per_atom": 0.5, "centre_eV": -4.85, "lower_mark_eV": -6.4, "upper_mark_eV": -2.7}, "In 5p": {"electrons_per_atom": 0.7, "centre_eV": -3.24, "lower_mark_eV": -5.2, "upper_mark_eV": -1.5}, "Al 3p": {"electrons_per_atom": 0.6, "centre_eV": -3.68, "lower_mark_eV": -5.6, "upper_mark_eV": -1.6}, "O 2p": {"electrons_per_atom": 5.0, "centre_eV": -2.38, "lower_mark_eV": -5.2, "upper_mark_eV": -0.6}}, "shares_within_0.3_eV_of_the_valence_band_top_percent": {"O 2p": 84, "Fe 3d": 11, "In 5p": 1, "the rest": 3}, "shares_within_0.3_eV_of_the_conduction_band_bottom_percent": {"Fe 3d": 90, "O 2p": 7, "In 5s": 1, "the rest": 1}, "shares_of_the_highest_filled_state_percent": {"O 2p": 86, "Fe 3d": 11, "the rest": 3}, "shares_of_the_lowest_empty_state_percent": {"Fe 3d": 46, "In 5s": 23, "O 2p": 8, "the rest": 21}}, "structure": {"cell": {"a": 5.222, "c": 13.735}, "sites": [["Fe", "3a", 0, 0, 0], ["In", "3a", 0, 0, 0.2173], ["In", "3a", 0, 0, 0.7218], ["Al", "3a", 0, 0, 0.5046], ["O", "9b", 0.0031, 0.3854, 0.77], ["O", "9b", 0.0255, 0.6292, 0.2655]], "relaxed_in": "r²SCAN+U (U = 2.5 eV on Fe)", "starting_structure": "a calculated one from the Alexandria database"}, "ground_state": {"method": "r²SCAN+U", "program": "our DFT code", "energy_above_hull_meV_per_atom": 60, "magnetic_order": "antiferromagnetic"}, "run_times": {"this_property": ["Our DFT code, r²SCAN+U single point with density of states (20 atoms, 100 k-points, 880-point k-mesh for the density of states, spin-polarised): 1.9 min on 16 vCPUs (AMD EPYC)."]}}